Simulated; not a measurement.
{"formula": "YCuPO", "space_group": "P4/nmm", "property": "orbital make-up of the electronic states", "method": {"name": "r²SCAN, with Löwdin's projections of the states", "program": "our DFT code", "known_error": "In our tests on 61 crystals, our DFT code and VASP agreed within 0.05 eV on a centre and 1 point on a share nine times in ten, but another choice of orbitals often changes a share by 10 to 60% of itself, and typically moves a centre by 0.1 eV, or by 0.3 for an early metal's d and 0.7 for a metal's p."}, "notes": ["Our DFT code projects the states on free atoms' orbitals, made orthogonal by Löwdin's method, and our own script averages over energy, so counts and shares are approximate.", "A shell's centre is the mean energy of the middle 80% of its filled states, over all its element's atoms, and its marks are the means around their 10% and 90% points. Its count includes its share of the bonds, so a formally empty shell has one too.", "What a shell has below the lowest energy that is counted, as in the 2s bands of N, O and F, is left out, so its count can be short.", "Energies are from the Fermi level, and states are counted down to −12 eV. A shell may have gaps between its marks, so its centre is a mean and needn't be a level. Weight in a distant band can pull a mark far out, and the centre too.", "Densities of states are of both spins, and are converged to about 5%, except beside narrow peaks and in dips. Those at the Fermi level are averaged over about 0.1 eV, so beside a steep edge they take in its tail.", "The rest of the states lies in shells that aren't named, such as most elements' outer s, or in no orbital, as between the atoms. Most metals' empty p shells aren't projected on, so their neighbours' counts and shares take in part of that weight.", "The d shell of Y is wide enough to take in part of the neighbours' states, so its weight in the filled states and at the Fermi level can be too high."], "values": {"filled_shells": {"Y 4d": {"electrons_per_atom": 1.4, "centre_eV": -4.23, "lower_mark_eV": -7.1, "upper_mark_eV": -1.7}, "Cu 3d": {"electrons_per_atom": 9.6, "centre_eV": -3.48, "lower_mark_eV": -4.8, "upper_mark_eV": -1.9}, "P 3p": {"electrons_per_atom": 4.1, "centre_eV": -3.21, "lower_mark_eV": -5.7, "upper_mark_eV": -0.4}, "O 2p": {"electrons_per_atom": 4.9, "centre_eV": -3.91, "lower_mark_eV": -5.1, "upper_mark_eV": -2.7}}, "states_at_the_fermi_level_per_eV_per_atom": 0.34, "mean_states_per_eV_per_atom_in_ranges_from_the_fermi_level": {"−1.5 to 0 eV": 0.37, "−0.3 to 0 eV": 0.41, "0 to 0.3 eV": 0.34, "0 to 1.5 eV": 0.17}, "shares_at_the_fermi_level_percent": {"P 3p": 60, "Cu 3d": 23, "Y 4d": 6, "O 2p": 3, "the rest": 7}, "states_at_the_fermi_level_per_eV_per_atom_of_its_element": {"Y 4d": 0.086, "Cu 3d": 0.32, "P 3p": 0.82, "O 2p": 0.042}}, "structure": {"origin_choice": 2, "cell": {"a": 3.859, "c": 8.208}, "sites": [["Y", "2c", 0.25, 0.25, 0.364], ["Cu", "2a", 0.75, 0.25, 0], ["P", "2c", 0.25, 0.25, 0.842], ["O", "2b", 0.75, 0.25, 0.5]], "relaxed_in": "r²SCAN", "starting_structure": "a calculated one from the Open Quantum Materials Database"}, "ground_state": {"method": "r²SCAN", "program": "our DFT code", "energy_above_hull_meV_per_atom": 49, "magnetic_order": "none"}, "notes_on_the_results": {"notes": ["Within 1.5 eV of the Fermi level the density of states, per eV and atom and averaged over about 0.1 eV, is highest (0.52) at −0.40 eV. Within 1.5 eV of the Fermi level it is lowest (0.000) at the upper end of that range."]}, "run_times": {"this_property": ["Our DFT code, r²SCAN single point with density of states (8 atoms, 405 k-points, 2,312-point k-mesh for the density of states): 50 s on 4 vCPUs (Intel Xeon)."]}}